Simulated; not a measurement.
{"formula": "InAlN2", "space_group": "I-42d", "property": "orbital make-up of the electronic states", "method": {"name": "r²SCAN, with Löwdin's projections of the states", "program": "our DFT code", "known_error": "In our tests on 61 crystals, our DFT code and VASP agreed within 0.05 eV on a centre and 1 point on a share nine times in ten, but another choice of orbitals often changes a share by 10 to 60% of itself, and typically moves a centre by 0.1 eV, or by 0.3 for an early metal's d and 0.7 for a metal's p."}, "notes": ["Our DFT code projects the states on free atoms' orbitals, made orthogonal by Löwdin's method, and our own script averages over energy, so counts and shares are approximate.", "A shell's centre is the mean energy of the middle 80% of its filled states, over all its element's atoms, and its marks are the means around their 10% and 90% points. Its count includes its share of the bonds, so a formally empty shell has one too.", "What a shell has below the lowest energy that is counted, as in the 2s bands of N, O and F, is left out, so its count can be short.", "Energies are from the valence-band top, and states are counted down to −12 eV, or −17 for In 5s. A shell may have gaps between its marks, so its centre is a mean and needn't be a level. Weight in a distant band can pull a mark far out, and the centre too.", "The shares of the highest filled and the lowest empty state are means over any states that are degenerate with them. Those within 0.3 eV can differ, since a flatter band nearby can outweigh that state.", "These states are calculated without spin–orbit coupling, which would split In 5p.", "The remaining notes are on the crystal's structure and ground state.", "The gap in r²SCAN is typically 20 to 30% too narrow, by our tests."], "caution": "Some of these results are doubtful; see the notes after them.", "values": {"filled_shells": {"In 5s": {"electrons_per_atom": 0.8, "centre_eV": -5.3, "lower_mark_eV": -13.9, "upper_mark_eV": -2.2}, "In 5p": {"electrons_per_atom": 1.0, "centre_eV": -2.61, "lower_mark_eV": -6.6, "upper_mark_eV": -0.6}, "Al 3p": {"electrons_per_atom": 0.9, "centre_eV": -3.13, "lower_mark_eV": -7.9, "upper_mark_eV": -1.2}, "N 2p": {"electrons_per_atom": 4.4, "centre_eV": -2.17, "lower_mark_eV": -4.8, "upper_mark_eV": -0.5}}, "shares_within_0.3_eV_of_the_valence_band_top_percent": {"N 2p": 91, "In 5p": 4, "Al 3p": 1, "the rest": 4}, "shares_within_0.3_eV_of_the_conduction_band_bottom_percent": {"In 5s": 30, "N 2p": 18, "In 5p": 3, "Al 3p": 1, "the rest": 48}, "shares_of_the_highest_filled_state_percent": {"N 2p": 94, "In 5p": 1, "the rest": 4}, "shares_of_the_lowest_empty_state_percent": {"In 5s": 34, "N 2p": 12, "the rest": 55}}, "structure": {"cell": {"a": 4.707, "c": 9.184}, "sites": [["In", "4a", 0, 0, 0], ["Al", "4b", 0, 0, 0.5], ["N", "8d", 0.2985, 0.25, 0.125]], "relaxed_in": "r²SCAN", "starting_structure": "a calculated one from the Alexandria database"}, "ground_state": {"method": "r²SCAN", "program": "our DFT code", "energy_above_hull_meV_per_atom": 35, "magnetic_order": "none"}, "notes_on_the_results": {"notes": ["The rest of the states lies in shells that aren't named, such as most elements' outer s, or in no orbital, as between the atoms. At the conduction-band bottom it is so large that the named shells are a poor description.", "The remaining notes are on the crystal's structure and ground state.", "Another structure of this formula, one from the Materials Project in space group Pna2_1, lies 22 meV per atom below the crystal."]}, "run_times": {"this_property": ["Our DFT code, r²SCAN single point with density of states (8 atoms, 6×6×6 k-mesh, 13×13×13 k-mesh for the density of states): 9 s on 16 vCPUs (AMD EPYC)."]}}